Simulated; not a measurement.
{"formula": "KNaY2Cl8", "space_group": "P2/m", "property": "refractive index and optical absorption", "method": {"name": "r²SCAN+rVV10 by independent particles, moved to HSE06's gap, without excitons, local fields, phonons or spin–orbit coupling", "program": "dft", "known_error": "In our tests on 54 crystals with direct gaps over 1.2 eV, it missed the refractive index measured below the gap by 3% on average, while Abbe numbers were about a quarter too high, and absorption near the edge was often only half the measured."}, "notes": ["The onsets rest on HSE06's gap, which is too narrow in such halides, and leave out excitons, which lower a real edge and so take back part of that error. In our tests on five, that gap lay from 1.5 eV under the measured edge of absorption to 0.3 above it.", "Coordinates of k are in the reciprocal axes of the conventional cell.", "The remaining notes are on the crystal's structure and ground state.", "The gap of a halide in r²SCAN+rVV10 is typically 25 to 35% too narrow, by our tests."], "caution": "Some of these results are doubtful; see the notes after them.", "values": {"refractive_index_at_long_wavelengths": 1.67, "electronic_permittivity": 2.8, "refractive_index_at_589_nm": 1.7, "refractive_index_at_589_nm_by_polarisation": {"at 34° from a": 1.66, "along b": 1.71, "at 37° from c": 1.73}, "birefringence_at_long_wavelengths": 0.066, "birefringence_at_589_nm": 0.073, "abbe_number": 40, "onset_of_direct_absorption_at_1_per_μm_eV": 6.35, "onset_above_band_gap_eV": 0.78, "onset_of_direct_absorption_at_10_per_μm_eV": 6.47, "direct_absorption_at_589_nm_per_μm": 0, "efficiency_of_an_ideal_solar_cell_0.5_μm_thick_by_direct_absorption_percent": 0.0}, "structure": {"cell": {"a": 6.299, "b": 8.189, "c": 6.678, "beta": 92.55}, "sites": [["K", "1a", 0, 0, 0], ["Na", "1b", 0, 0.5, 0], ["Y", "2l", 0.5, 0.255, 0.5], ["Cl", "2m", 0.2733, 0, 0.6309], ["Cl", "2n", 0.2675, 0.5, 0.6461], ["Cl", "4o", 0.2638, 0.2694, 0.1752]], "relaxed_in": "r²SCAN+rVV10", "starting_structure": "a calculated one from the Alexandria database"}, "ground_state": {"method": "r²SCAN+rVV10", "program": "dft", "energy_above_hull_meV_per_atom": 53, "magnetic_order": "none"}, "notes_on_the_results": {"notes": ["Every transition is moved up by 0.93 eV, which makes the least direct gap 5.59 eV, as in HSE06. That is also its band gap, to within 0.02 eV.", "The transition across r²SCAN+rVV10's least direct gap, at a point near k = (0.05, 0, 0.18), is forbidden or nearly so: its Kane energy 2|p|²/m is under 0.01 eV. The first transition at that point whose mean Kane energy is 1 eV or more lies 0.93 eV higher.", "Direct absorption that is under 1 per μm, but can still matter in a thick piece, begins at the least direct gap of 5.59 eV.", "Some polarisation reaches 1 per μm at 5.69 eV, but from 5.85 to 6.09 eV none does, and only at 6.45 eV do they all. The first polarisation lies at 28° from c and the last along b, 90° apart. In between, the strongest absorption falls back to 0.65 per μm, at 6.00 eV.", "Up to 13 eV, the mean ε₂, smoothed by 0.1 eV, has peaks of 4.4 at 7.0 eV and 4.0 at 9.4 eV.", "A weaker band lies below the main absorption, and the onset at 1 per μm may be either's."]}, "run_times": {"this_property": ["HSE06 single point with band energies (12 atoms, 20 k-points, bands at 8 k-points): 16 s on 16 vCPUs (Intel Xeon).", "r²SCAN+rVV10 single point with independent-particle optics (12 atoms, 60 k-points, 120 bands, k·p interpolation between the k-points): 1.8 min on 4 vCPUs (Intel Xeon).", "r²SCAN+rVV10 single point with independent-particle optics (12 atoms, 60 k-points, 1 k-point for the optics, 44 empty bands): 52 s on 4 vCPUs (Intel Xeon).", "Together these used 15 vCPU-minutes."]}}